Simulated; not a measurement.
{"formula": "KLiAgPS4", "space_group": "I-4", "property": "spin–orbit splittings at the band edges", "method": {"name": "r²SCAN with spin–orbit coupling", "program": "dft", "known_error": "In our tests on 11 semiconductors with no atom heavier than tellurium, r²SCAN's split-off energies were typically 5% under the measured ones (in Carrier and Wei, arXiv:cond-mat/0403409), while its gaps are usually too narrow, and its spin splittings have had only one test against measurement (Sakano et al., arXiv:1205.3005)."}, "notes": ["The bands, and so the gap, were made self-consistent with spin–orbit coupling, with no atom moved.", "Coordinates of k are in the reciprocal axes of the conventional cell.", "The remaining notes are on the crystal's structure and ground state.", "r²SCAN puts Cu's and Ag's filled d levels too high, so such a compound's gap is typically 0.6 to 1.1 eV too narrow, and can close."], "structure": {"cell": {"a": 6.55, "c": 8.207}, "sites": [["K", "2a", 0, 0, 0], ["Li", "2c", 0, 0.5, 0.25], ["Ag", "2d", 0, 0.5, 0.75], ["P", "2b", 0, 0, 0.5], ["S", "8g", 0.176, 0.1887, 0.3579]], "relaxed_in": "r²SCAN", "starting_structure": "a calculated one from the Open Quantum Materials Database"}, "values": {"r²SCAN_gap_without_the_coupling_eV": 2.23, "r²SCAN_gap_with_the_coupling_eV": 2.22, "valence_top_at": "zone-boundary point k = (0, 0, 1)", "conduction_bottom_at": "zone-boundary point k = (0, 0, 1)", "valence_spin_splitting_meV": 0, "valence_spin_splitting_coefficient_α_eV_Å": 0.05, "conduction_spin_splitting_meV": 0, "conduction_spin_splitting_coefficient_α_eV_Å": "under 0.05"}, "ground_state": {"method": "r²SCAN", "program": "dft", "energy_above_hull_meV_per_atom": 0, "magnetic_order": "none"}, "notes_on_the_results": {"notes": ["Without the coupling, neither edge is a threefold level that lies clear of the other bands, so no split-off energy is given.", "Spins at the valence edge: the band's two branches lie within 1 meV of each other. Near the zone-boundary point k = (0, 0, 1) they part by 2αk, with a linear coefficient α of 0.05 eV Å across [0 0 1] and next to nothing along it. The spins turn the opposite way to k as k goes round the point, in Dresselhaus's pattern. Their component along any one axis makes up at most 50% of their squared length, with each direction of k weighted by its splitting squared. Rashba's pattern makes up 0% of the spins' squared length, with the same weights.", "Spins at the conduction edge: the band's two branches lie within 1 meV of each other. Near the zone-boundary point k = (0, 0, 1) they have no splitting that is linear in k, or one with a coefficient under 0.05 eV Å. The fit gives about 0.011, which is too small to be resolved here."]}, "run_times": {"this_property": ["r²SCAN+SOC single point with band energies (8 atoms, 4×4×4 k-mesh, with a search for the band edges over many further k-points): 10 s on 16 vCPUs (AMD EPYC)."]}}